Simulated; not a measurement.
{"formula": "TiO2", "space_group": "P4_2/mnm", "property": "point defect", "of": {"defect": "B on O's site"}, "method": {"name": "r²SCAN supercell at one k-point, searched from several starting structures in PBEsol, corrected for its size, and set against HSE06's band edges", "program": "VASP 6.6.1, with our DFT code for the band edges and the permittivity, and pydefect 0.10.1 for the correction", "known_error": "This sort of defect wasn't checked systematically, but donors' levels deeper than 0.1 eV were 0.4 eV from measured ones on average, and anion vacancies' 0.6 eV; formation energies were 0.5 eV off for Schottky and Frenkel pairs, nearly all in halides, and a like calculation of neutral oxygen vacancies was 0.8 eV off."}, "notes": ["Charges from +3 to −3 were calculated, in a supercell of 78 atoms whose images lie 9.7 Å apart. There, at one mean-value k-point, away from Γ, VASP relaxed 29 defect structures with PBEsol, and then, with r²SCAN, the best at each charge that the defect held. A relaxation stops, often at its first step in the second functional, once it is predicted to gain under 4 meV more in the first or 8 meV in the second, and that gain is counted. One that runs out of steps may have up to 50 meV left. The size correction (after Kumagai and Oba) uses a static permittivity of over 200.", "The remaining notes are on the crystal's structure and ground state.", "A real form can lie above another if it is made at high pressure or temperature. DFT can also misrank two forms, as r²SCAN puts rutile above anatase, and hcp Co above bcc.", "The gap in r²SCAN is typically 20 to 30% too narrow, by our tests."], "caution": "Some of these results are doubtful; see the notes after them.", "values": {"stable_charges": null, "transition_levels": null, "formation_energy_with_fermi_level_at_valence_band_top_eV": null, "formation_energy_with_fermi_level_in_mid_gap_eV": null}, "structure": {"cell": {"a": 4.597, "c": 2.954}, "sites": [["Ti", "2a", 0, 0, 0], ["O", "4f", 0.3046, 0.3046, 0]], "relaxed_in": "r²SCAN", "starting_structure": "a measured one from the Crystallography Open Database"}, "ground_state": {"method": "r²SCAN", "program": "our DFT code", "energy_above_hull_meV_per_atom": 14, "magnetic_order": "none"}, "notes_on_the_results": {"notes": ["The band edges are HSE06's, by our DFT code, 3.4 eV apart. Aligned by the mean electrostatic potential, HSE06's valence-band top lies 0.62 eV below r²SCAN's, and its conduction-band bottom 0.57 eV above r²SCAN's, whose gap is 2.19 eV with the supercell's settings. Unless it is said below, a deep level stays put while those edges move, so its depth changes by that edge's shift.", "The defect's levels aren't settled, since at a charge of −2 a run didn't finish or didn't settle.", "The study goes on without counting those runs of the defect, so none of the numbers below is settled. As the Fermi level rises through the gap, the defect's charge goes from +3 to +2, then +1, then −3. (+3/+2) lies 3.26 eV above the valence-band top and 0.12 eV below the conduction-band bottom: its electron traps itself on a single Ti (one with 6 O neighbours). That comes from the closed shell's own orbital, counted from the band edge, which avoids the self-interaction that spreads such a carrier. This level moves with that edge, so HSE06's shift is no part of its depth. (+2/+1) isn't settled: at a charge of +1, a further electron may well be held like the one before it, but this method can't show by how much. (+1/−3) isn't settled: at a charge of +1, a further electron may well be held like the one before it, but this method can't show by how much. The charge of −3 may not be stable at all, since the state at a charge of 0 may lie lower.", "At a charge of −3, it has 3 Ti at 2.01 to 2.06 Å, where O had 3 Ti at 1.95 to 1.98 Å, and lies 0.6 Å off the site. At a charge of +3, it has 3 O at 1.48 to 1.51 Å, where O had 3 Ti at 1.95 to 1.98 Å (of which 3 Ti are now 2.58 to 2.97 Å away), and lies 1.7 Å off the site. At a charge of +2 the defect has the trapped electron. 55% of its orbital is on one Ti, with 17% on another Ti nearby. The first Ti's 6 bonds to O, of 1.94 to 1.98 Å, lengthen by between 0.00 and 0.08 Å.", "Formation energy, not settled: −0.63 eV with the Fermi level in mid-gap (−5.70 eV at the valence-band top and 4.30 eV at the conduction-band bottom), under the conditions of growth that favour the defect most, with chemical potentials, counted from the elements at 0 K, of −0.81 eV for B and −3.72 eV for O, in equilibrium with solid Ti₈O₁₅ from the Materials Project and solid Ti₅B₁₂O₂₆ from the Materials Project. Where the energy is below zero, the defect would form until it had moved the Fermi level.", "At a charge of −2 at least one starting structure didn't settle, or rearranged the whole cell, and is left out.", "These further numbers aren't settled. By r²SCAN's own states, at +3, +2, +1, −2 and −3, without the trapped one, the metastable (+2/+1) lies 0.56 eV below the conduction-band bottom, and (+3/−3) lies 0.02 eV below the conduction-band bottom. The distortion that traps the electron costs 0.59 eV, so that its light would peak at 2.67 eV.", "No charge more positive than +3 was calculated, though it may reach one, so a level may be missing, and the formation energy too high. Only the nearest neighbours are listed, so longer bonds may be left out.", "No functional gave this defect settled charges or levels, so there are none to compare. The defect wasn't calculated in DD-RSH-CAM.", "The remaining notes are on the crystal's structure and ground state.", "The crystal lies 14 meV per atom above another structure of this formula, a measured one (COD 7206075) in space group I4_1/amd."]}, "run_times": {"this_property": ["Our DFT code, r²SCAN single point (6 atoms, 144 k-points): 5 s on 4 vCPUs (AMD EPYC).", "Our DFT code, HSE06 single point with band energies (6 atoms, 200 k-points, bands at 3 k-points): 17 s on 16 vCPUs (AMD EPYC).", "Our DFT code, r²SCAN single point with band energies (6 atoms, 490 k-points, bands at 4 k-points): 9 s on 4 vCPUs (Intel Xeon).", "Our DFT code, r²SCAN DFPT Γ-point phonons, permittivity and Born charges with their ground state (6 atoms, 216 k-points, further k-points of its own for the field's response): 23 s on 4 vCPUs (AMD EPYC).", "Our DFT code, r²SCAN DFPT Γ-point phonons with their ground state (6 atoms, 882 k-points): 14 s on 16 vCPUs (AMD EPYC).", "pydefect, finite-size charge corrections, 37 runs: 2 to 5 s each on 4 vCPUs (AMD EPYC), summing to 85 s.", "Its runs, timed or not, include those on the perfect crystal, and any on an element, but not those behind its hull of competing phases."]}}